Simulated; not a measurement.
{"formula": "CdZn4Se5", "space_group": "P3m1", "property": "electronic permittivity and Born charges", "method": {"name": "HSE06 perturbation theory, with the ions held, on the structure from r²SCAN", "program": "dft", "known_error": "In our tests of HSE06 on 19 crystals without moments, the electronic permittivity was typically 2% from the measured one, and at worst 35% too low."}, "notes": ["The indices and the reflectance, at normal incidence, hold well below the gap and above the vibrations, and the polarisability is by Clausius and Mossotti's relation. A single permittivity is a mean over directions, and the single index and the reflectance follow from the mean electronic permittivity. The principal indices are listed lowest first, and the birefringence is their spread.", "Tensors have x along a and y in the plane of a and b, and a Born tensor is that of the atom at its site's listed position, with a row for each direction of the field. An element's sites are numbered in the structure's order.", "The structure's stability wasn't tested in HSE06.", "The remaining notes are on the crystal's structure and ground state.", "The gap in r²SCAN is typically 20 to 30% too narrow, by our tests."], "caution": "Some of these results are doubtful; see the notes after them.", "values": {"electronic_permittivity": 6.01, "refractive_index": 2.45, "principal_refractive_indices": [2.438, 2.438, 2.476], "birefringence": 0.038, "reflectance_below_the_gap": 0.177, "electronic_polarisability_Å3_per_formula_unit": 35.7, "electronic_permittivity_tensor": [[5.94, 0, 0], [0, 5.94, 0], [0, 0, 6.13]], "born_charges_e": [{"site": "Cd1", "mean": 2.08, "tensor": [[2.0, 0, 0], [0, 2.0, 0], [0, 0, 2.25]]}, {"site": "Cd2", "mean": 2.09, "tensor": [[2.0, 0, 0], [0, 2.0, 0], [0, 0, 2.26]]}, {"site": "Zn1", "mean": 2.07, "tensor": [[2.04, 0, 0], [0, 2.04, 0], [0, 0, 2.14]]}, {"site": "Zn2", "mean": 2.08, "tensor": [[2.04, 0, 0], [0, 2.04, 0], [0, 0, 2.15]]}, {"site": "Zn3", "mean": 2.07, "tensor": [[2.04, 0, 0], [0, 2.04, 0], [0, 0, 2.14]]}, {"site": "Zn4", "mean": 2.06, "tensor": [[2.04, 0, 0], [0, 2.04, 0], [0, 0, 2.11]]}, {"site": "Zn5", "mean": 2.06, "tensor": [[2.07, 0, 0], [0, 2.07, 0], [0, 0, 2.05]]}, {"site": "Zn6", "mean": 2.08, "tensor": [[2.04, 0, 0], [0, 2.04, 0], [0, 0, 2.14]]}, {"site": "Zn7", "mean": 2.08, "tensor": [[2.04, 0, 0], [0, 2.04, 0], [0, 0, 2.15]]}, {"site": "Zn8", "mean": 2.08, "tensor": [[2.01, 0, 0], [0, 2.01, 0], [0, 0, 2.2]]}, {"site": "Se1", "mean": -2.07, "tensor": [[-2.1, 0, 0], [0, -2.1, 0], [0, 0, -2.01]]}, {"site": "Se2", "mean": -2.07, "tensor": [[-2.08, 0, 0], [0, -2.08, 0], [0, 0, -2.05]]}, {"site": "Se3", "mean": -2.07, "tensor": [[-2.04, 0, 0], [0, -2.04, 0], [0, 0, -2.14]]}, {"site": "Se4", "mean": -2.08, "tensor": [[-2.04, 0, 0], [0, -2.04, 0], [0, 0, -2.15]]}, {"site": "Se5", "mean": -2.07, "tensor": [[-2.06, 0, 0], [0, -2.06, 0], [0, 0, -2.1]]}, {"site": "Se6", "mean": -2.07, "tensor": [[-1.94, 0, 0], [0, -1.94, 0], [0, 0, -2.35]]}, {"site": "Se7", "mean": -2.08, "tensor": [[-2.05, 0, 0], [0, -2.05, 0], [0, 0, -2.14]]}, {"site": "Se8", "mean": -2.08, "tensor": [[-2.04, 0, 0], [0, -2.04, 0], [0, 0, -2.15]]}, {"site": "Se9", "mean": -2.08, "tensor": [[-2.04, 0, 0], [0, -2.04, 0], [0, 0, -2.15]]}, {"site": "Se10", "mean": -2.07, "tensor": [[-1.93, 0, 0], [0, -1.93, 0], [0, 0, -2.35]]}]}, "structure": {"cell": {"a": 4.056, "c": 33.552}, "sites": [["Cd", "1a", 0, 0, 0], ["Cd", "1a", 0, 0, 0.2086], ["Zn", "1a", 0, 0, 0.4083], ["Zn", "1a", 0, 0, 0.6026], ["Zn", "1a", 0, 0, 0.7969], ["Zn", "1b", "1/3", "2/3", 0.1024], ["Zn", "1b", "1/3", "2/3", 0.3112], ["Zn", "1b", "1/3", "2/3", 0.5055], ["Zn", "1b", "1/3", "2/3", 0.6997], ["Zn", "1b", "1/3", "2/3", 0.8938], ["Se", "1a", 0, 0, 0.0787], ["Se", "1a", 0, 0, 0.2872], ["Se", "1a", 0, 0, 0.4816], ["Se", "1a", 0, 0, 0.6758], ["Se", "1a", 0, 0, 0.8701], ["Se", "1b", "1/3", "2/3", 0.1753], ["Se", "1b", "1/3", "2/3", 0.3844], ["Se", "1b", "1/3", "2/3", 0.5787], ["Se", "1b", "1/3", "2/3", 0.773], ["Se", "1b", "1/3", "2/3", 0.9667]], "relaxed_in": "r²SCAN", "starting_structure": "a calculated one from the Alexandria database"}, "ground_state": {"method": "r²SCAN", "program": "dft", "energy_above_hull_meV_per_atom": 20, "magnetic_order": "none"}, "notes_on_the_results": {"notes": ["Those differ slightly, which adds to the error of any difference between the runs, and can by itself fail a check.", "The field's k-mesh was a little too coarse. So HSE06's response is corrected by two thirds of the change that r²SCAN shows from that mesh to a converged one, since HSE06's electronic permittivity changed by about that share in our tests. Uncorrected, the mean electronic permittivity is 5.90.", "Where the gap without exact exchange is narrow or closed, as it is here, HSE06's electronic permittivity can be far off.", "The remaining notes are on the crystal's structure and ground state.", "Another structure of this formula, one from the Materials Project in space group I-4m2, lies 11 meV per atom below the crystal."]}, "run_times": {"this_property": ["HSE06 single point (20 atoms, 27 k-points): 57 s on 16 vCPUs (Intel Xeon).", "HSE06 DFPT permittivity and Born charges with their ground state (20 atoms, 27 k-points): 13 min on 32 vCPUs (Intel Xeon).", "r²SCAN DFPT permittivity and Born charges with their ground state (20 atoms, 27 k-points): 4.2 min on 16 vCPUs (Intel Xeon).", "r²SCAN DFPT permittivity and Born charges with their ground state (20 atoms, 64 k-points, 242-point k-mesh for the density and further k-points of its own for the field's response): 3.1 min on 16 vCPUs (Intel Xeon).", "Together these used 9.0 vCPU-hours."]}}